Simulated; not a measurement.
{"step": "MoO2Cl* → MoO2* + Cl*", "face": "Mo(111)", "about": "Part of a network of reactions for the thermal atomic layer deposition of Mo on itself. The slab was cut from the crystal at rev-vdW-DF2's lattice (a = 3.149 Å), and is 9.7 Å thick, with its lowest 50% of atoms held. In rev-vdW-DF2 its surface energy is 8% above that of the lowest face that was tried, (110). In rev-vdW-DF2's tests of this slab with Cl, CO and an adatom, a finer k-mesh than the energies' moved an energy of adsorption by up to 0.03 eV (1.5%), a wider cell (where the site was the same) by 0.010 eV (0.6%), and more held layers by 0.06 eV (3.7%), where the percentages are of those energies' mean size.", "method": "Plane-wave PAW DFT in our DFT code. rev-vdW-DF2 made the structures and vibrations, from starts that learned potentials proposed, and r²SCAN+rVV10, optB88-vdW and RPBE are single points on those structures. optB88-vdW is close kin to rev-vdW-DF2, so their agreement shows little, and RPBE has no dispersion, so it binds large fragments too weakly. A star marks what is adsorbed. Each fragment is alone in its cell on a clean face, where a film that grows is crowded and rough. Energies are electronic, with no zero-point energy unless they say so. The slab is Mo84, with its lowest 42 atoms held, in a cell of 1.20 nm² by 25 Å, with a dipole correction. Its k-mesh is 2×2 shifted for structures and 3×3 shifted for energies, which are extrapolated from a Gaussian smearing of 0.2 eV. Each energy had a search for lower electronic states. rev-vdW-DF2's also tested for a magnet, and the other methods have spin only where it found one. Wavenumbers are with the slab held still, so by the reduced mass the stretch of a bond to one of its atoms is too low, by up to about half where that atom is much the lighter. Reactants and products are each at their lowest found, and apart, from runs that aren't among those timed here. Atoms count as bonded within 1.22 times the sum of their covalent radii plus 0.1 Å, and hollows of different stacking aren't told apart.", "search": "The learned potential PET-MAD began 18 scans and 40 guesses with the bonds half made, and refined the lowest, which it also tried at 24 other places. Another learned potential climbed from 32 copies of the lowest tops. DFT tried 3 of the lowest paths, and a lower one may exist. Moves between sites and conformers are taken to be faster than the step. One calculator jumped between all these structures, which is the likely cause of any warning on its trajectory's energy.", "known_errors": ["Against 15 barriers of small molecules on Ru, Rh, Ir and NiAl, derived from measurements (three are those of functionals that match molecular beams, one of them RPBE), the mean absolute error was 0.41 eV (46% of the mean size) in rev-vdW-DF2, 0.50 (55%) in r²SCAN+rVV10, 0.35 (39%) in optB88-vdW and 0.16 (18%) in RPBE. On average rev-vdW-DF2 put the 7 from the gas 0.56 eV (77%) too low, the 5 splittings on the surface 0.29 eV (31%) too low and the 3 recombinations 0.28 eV (22%) too high. In rev-vdW-DF2, 29 differences between them of over 0.2 eV (0.87 on average) were 58% off, and 86% had the right sign. So rev-vdW-DF2 missed our pass mark (0.2 eV and 25%, with differences under 50% off and 85% right in sign). RPBE met it. Trends between faces are barely tested. No measured case had a halogen, a precursor or a large ligand, or was on Mo or a silicide.", "In all 26 whole reactions that were checked against tabulated enthalpies (of metal halides, carbonyls and RuO₄), all four methods put the way from the gaseous precursor to the film too far uphill, by a mean 1.6 to 1.9 eV a molecule (47% to 57% of the mean size). Their spread doesn't show this error, and how it's shared among the steps is unknown.", "A random 162 steps were searched again on PET-MAD alone, about three times as hard and from another seed. In rev-vdW-DF2 its top was over 0.1 eV lower (about 14% of a typical barrier) in 24, and that much higher in 11. Only 10 of the lower ones were converged saddles that lead to the products, and those were at most 0.5 eV lower.", "As a test of the program alone, VASP made r²SCAN+rVV10 single points on the same structures for 1099 steps of smaller fragments without spin. Its barriers differed from our DFT code's by a mean 0.004 eV (0.6% of their mean size), and by at most 0.03."], "outcome": "The top is a saddle that was converged on DFT's forces, with a negative curvature along its mode. DFT relaxations from its two sides gave the structures before and after it. Those could stop at 0.05 eV/Å, so either may be a shelf and no true minimum.", "top_above_the_reactants_eV": {"rev-vdW-DF2": 0.26, "r²SCAN+rVV10": 0.32, "optB88-vdW": 0.22, "RPBE": 0.18, "range": "0.14 eV, 57% of their mean size (0.10 eV without RPBE)"}, "reaction_energy_eV": {"rev-vdW-DF2": -0.06, "r²SCAN+rVV10": -0.07, "optB88-vdW": -0.07, "RPBE": -0.01, "range": "0.06 eV, of values near zero (0.01 eV without RPBE)", "signs": "too near zero to tell"}, "rates": {"about": "By transition-state theory, at kT/h over the highest in free energy of the top and the two sides, with no tunnelling, diffusion or count of equivalent paths. Where two fragments meet, a constant is per site, and is to be multiplied by both coverages. The adsorbate's atoms vibrate harmonically on a rigid slab, with imaginary modes and those under 50 cm⁻¹ raised to that, which understates the entropy of what is loosely bound.", "°C": [200, 300, 400], "forward": {"rev-vdW-DF2_zero_point_change_to_the_top_eV": -0.02, "rev-vdW-DF2_prefactor_over_the_top_at_300_°C_per_s": "7.6e+12", "log10_rate_constant_per_s": {"rev-vdW-DF2": [10.3, 10.8, 11.1], "r²SCAN+rVV10": [9.7, 10.2, 10.7], "optB88-vdW": [10.7, 11.1, 11.4], "RPBE": [11.1, 11.4, 11.7], "range": [1.4, 1.2, 1.0], "range_without_RPBE": [1.0, 0.9, 0.7]}}, "backward": {"rev-vdW-DF2_zero_point_change_to_the_top_eV": 0.0, "rev-vdW-DF2_prefactor_over_the_top_at_300_°C_per_s": "1.9e+12", "log10_rate_constant_per_s": {"rev-vdW-DF2": [8.9, 9.5, 9.9], "r²SCAN+rVV10": [8.2, 8.9, 9.4], "optB88-vdW": [9.1, 9.7, 10.1], "RPBE": [10.2, 10.6, 10.8], "range": [2.0, 1.7, 1.4], "range_without_RPBE": [0.9, 0.8, 0.7]}}}, "in_rev-vdW-DF2": {"apart": {"MoO2Cl*": "Mo to 7 Mo; Cl to 1 Mo; O to 2 Mo (×2)", "MoO2*": "Mo to 7 Mo; O to 2 Mo (×2)", "Cl*": "Cl to 3 Mo"}, "along_the_path": {"before": {"eV_against_the_top_on_the_structures_mesh": -0.27, "parting_Mo1–Cl2_Å": 2.58, "bonded": "Mo to 7 Mo; Cl to 1 Mo; O to 2 Mo (×2)"}, "top": {"eV_against_the_top_on_the_structures_mesh": 0.0, "parting_Mo1–Cl2_Å": 3.59, "bonded": "Mo to 7 Mo; Cl to 1 Mo; O to 2 Mo (×2)"}, "after": {"eV_against_the_top_on_the_structures_mesh": -0.4, "parting_Mo1–Cl2_Å": 4.56, "bonded": "Mo to 7 Mo; Cl to 3 Mo; O to 2 Mo (×2)"}}, "at_the_top": {"bonds_to_the_slab_Å": {"Mo1–Mo(s)": [2.47, 2.62, 2.84, 2.85, 2.95, 2.96, 3.19], "Cl2–Mo(s)": [2.31], "O3–Mo(s)": [2.05, 2.15], "O4–Mo(s)": [2.05, 2.15]}, "own_bonds_Å": {"Mo1–O3": 1.98, "Mo1–O4": 1.98}, "bader_charge_e": -1.99, "bader_charges_e": {"Mo1": 0.75, "Cl2": -0.56, "O3": -1.09, "O4": -1.09}, "work_function_eV": {"clean": 4.27, "with_it": 4.64}, "d_band_centre_of_the_bonded_atoms_when_clean_eV": -0.17, "largest_move_of_a_slab_atom_Å": 0.25, "wavenumbers_cm-1": "48i 38 136 147 202 260 275 298 384 393 543 554", "structure_Å": "Mo1 0.00 0.00 0.91; Cl2 -2.13 -2.47 2.40; O3 1.40 -1.35 1.27; O4 -1.54 1.19 1.28; Mo(s) 0.10 0.11 -1.55; Mo(s) -2.46 0.64 -0.59; Mo(s) 1.81 2.08 -0.68; Mo(s) 0.98 -2.34 -0.59; Mo(s) -1.65 -1.90 0.21; Mo(s) -0.71 2.62 0.06; Mo(s) 2.70 -0.31 0.07"}}, "run_times": ["a search for a fragment's poses with the learned potential PET-MAD (88 atoms): 877 s on 16 vCPUs (Intel Xeon).", "a search for a step's saddles with the learned potential PET-MAD (88 atoms): 1,198 s on 16 vCPUs (Intel Xeon).", "rev-vdW-DF2 search for a saddle and its ends in our DFT code, with the learned potential PET-MAD choosing the steps, 2 runs (88 atoms): 702 to 1,781 s each on 16 vCPUs (AMD EPYC, Intel Xeon).", "rev-vdW-DF2 relaxation of a slab in our DFT code (84 atoms): 71 s on 16 vCPUs (Intel Xeon).", "rev-vdW-DF2 single point on a slab in our DFT code, with a search for lower electronic states, 3 runs (84 to 88 atoms): 55 to 929 s each on 16 vCPUs (AMD EPYC, Intel Xeon).", "r²SCAN+rVV10 single point on a slab in our DFT code, with a search for lower electronic states, 2 runs (84 to 88 atoms): 183 to 664 s each on 16 vCPUs (AMD EPYC, Intel Xeon).", "optB88-vdW single point on a slab in our DFT code, with a search for lower electronic states, 2 runs (84 to 88 atoms): 71 to 81 s each on 16 vCPUs (AMD EPYC, Intel Xeon).", "RPBE single point on a slab in our DFT code, with a search for lower electronic states, 2 runs (84 to 88 atoms): 168 to 175 s each on 16 vCPUs (Intel Xeon).", "searches for saddles and their ends with a learned potential, and not DFT (88 atoms): 32 s on one shared H100.", "rev-vdW-DF2 force constants of an adsorbate by finite differences in our DFT code (88 atoms): 2,000 s on 16 vCPUs (Intel Xeon)."]}